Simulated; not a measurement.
{"title": "Cl• breaking the Ge–Ge back bond of (*Ge)₃GeBr, on Ge(111), with one Br on each top Ge atom", "sort": "a radical's attack on a back bond", "process": "chemical etching, by neutral molecules or atoms in a vacuum, with no ions, light or solvent", "equation": "(*Ge)₃GeBr + Cl(g) → Ge46–Cl73–Ge39, with the radical bridging the two atoms whose bond has parted", "notation": "A star marks an atom that is bound to the rest of the solid, a dot a dangling bond, and (g) one molecule or atom in the gas.", "surface": "Ge(111), with one Br on each top Ge atom. It was made from the H-ended face, with Br in place of each H.", "molecules": ["Cl, chlorine atom"], "series": [{"series": "A radical breaks one of a surface atom's bonds (the surface: Ge(111), with one Br on each top Ge atom; the site: 1; the bond: to *Ge (a back bond); the atom's end groups: Br; the atom's bonds to the solid: 3; the atom that the radical attacks: the reacting one)", "what_changes": "the etchant", "here": "Cl"}, {"series": "A radical breaks one of a surface atom's bonds (the etchant: Cl; the atom's end groups: Br; the atom's bonds to the solid: 3; the atom that the radical attacks: the reacting one; the kind of bond: one to the solid)", "what_changes": "the surface and its site", "here": "Ge(111), with one Br on each top Ge atom; site 1; (*Ge)₃GeBr; bond to *Ge (a back bond)"}, {"series": "A radical breaks one of a surface atom's bonds (the etchant: Cl; the surface: Ge(111), with one Br on each top Ge atom; the site: 1; the atom's end groups at first: Br; the atom that the radical attacks: the reacting one; the kind of bond: one to the solid; the earlier steps' gas: Br₂)", "what_changes": "the number of earlier steps on that atom", "here": "0, (*Ge)₃GeBr, bond to *Ge (a back bond)"}], "method": {"slab": "The slab was cut from the bulk crystal, with 3 bilayers and an H-capped back. The lowest bilayer and its H are held. For this record DFT relaxed all but the 27 held atoms of the slab's 72 (Ge₅₄H₉Br₉), in a periodic cell of 12.00 by 12.00 Å at 120° (1.25 nm²) that is 27.5 Å high.", "dft": "Plane-wave PAW DFT, with a cutoff of 510 eV (around which the plane waves fade out), a 2×2 mesh of k-points shifted from Γ by 0.5 and 0.5 of a step, Gaussian smearing of 0.01 eV and a dipole correction. Each gas is one molecule in a box, at the same cutoff. Structures were converged on r²SCAN+rVV10's own forces, to 0.03 eV/Å unless a doubt says otherwise, by our optimiser, in which a learned potential only chooses the next point. Each energy is then a single point with a search for lower electronic states, magnetic ones included. The values in HSE06-D3(BJ), rev-vdW-DF2 and RPBE are such single points on r²SCAN+rVV10's structures, and not those methods' own minima or saddles. RPBE has no dispersion term, so can put a state that dispersion binds, as it does a large adsorbed molecule, far too high.", "search": "Paths were searched with the potential PET-MAD (PET-MAD-S 1.6, learned from r²SCAN without spin), with D3(BJ) added. From 3 choices of reacting atoms it relaxed 291 poses with the bonds half made, tried to climb from 11 of them to saddles, and drove the bonds from 30 other starts, and found 32 paths, repeats included. 3 of the lowest paths were then tried in DFT. The record gives one that runs downhill from the gas if there is one, and otherwise the lowest, preferring those without side reactions. Each saddle has a negative curvature in DFT, and was followed down on both sides. A lower path, or another reaction altogether, may exist. Any barrier between the gas and the path's start wasn't searched for in DFT. Beside those counts, a second search from 27 new starts, with another learned potential, offered DFT no further path. Paths that begin after some other reaction were refused. The lowest product was also sought by a second search, from new starts. Products with no other broken bond were also sought from every side of the bond. In a further try DFT led the etchant to the bond along 5 open lines, which PET-MAD had helped to choose. On a line, one of the etchant's atoms was held near points 0.2 Å apart while the rest relaxed roughly, and was then let go. Saddles were sought freely from the humps of any line that ended as asked. Of 5 starts, 3 gave the step's new bonds with no other change, and 2 took the etchant to another atom or bond. On 1 line of the former, the saddle that was found led elsewhere. DFT then repeated 2 refused starts, from this try or the earlier searches, with the same step at any atom that is equivalent by symmetry now counting. That gave no whole path that could be used.", "clusters": "A value “on a cluster” is the slab's in HSE06-D3(BJ), plus the named method's less HSE06-D3(BJ)'s on H15BrClGe7, which is cut from each structure around the reacting atoms, with H on its 15 cut bonds. A gas is its own cluster. Those runs are the DFT code's, all-electron and scalar-relativistic, with the functionals in x2c-TZVPPall with added diffuse functions, and with no counterpoise correction. Whatever the cluster leaves out, such as most of a molecule's binding by dispersion, stays the hybrid's.", "zero_point_terms": "They are harmonic, from the vibrations of 9 atoms at and around the reacting bonds, with all the others held.", "warnings": "The optimiser's points go through the program's interface for dynamics, which can warn of a trajectory's energy whenever the search jumps to an unrelated structure. A real change of electronic state at a given structure shows against its single point, and is then listed as a doubt."}, "known_errors": ["For five abstractions of H from silanes and germane by H or Br atoms in the gas, whose measured activation energies are 0.03 to 0.22 eV, r²SCAN+rVV10 and HSE06-D3(BJ) gave no barrier, and CCSD(T) on r²SCAN+rVV10's paths was 67% too low, so all missed our mark. The highest step of one atom's removal didn't predict the measured activation energies of eight whole etches of Si and SiO₂, and missed our mark. Three of those, all by halogens or their atoms, had a stage for which no path to a stable product was found, and the other five were off by 0.8 eV on average (about 80%).", "In a random 44 steps with a whole barrier, a harder search from another seed moved that by a mean 0.04 eV (3%), and lowered no highest saddle by over 0.05 eV, but in two it found only a barrier 0.3 or 0.5 eV (5 or 48%) higher. Of eight with a partial or stray path, it lowered one by 1.05 eV (75% of those barriers' mean). Of 11 with no barrier, it gave a saddle in one. ", "Energies are electronic ones, extrapolated to no smearing, with no zero-point, thermal or entropy terms and no spin–orbit coupling. They hold for this slab and coverage, and the slab's size wasn't varied for this case.", "A radical's barrier depends on the side from which it comes, and even a harder search can miss the best side. "], "doubts": ["Semilocal DFT spreads an unpaired electron too widely, which usually lowers a radical's barriers, and can remove them.", "Spin–orbit coupling is left out. It lowers a free halogen atom more than a bound one, so energies from the gas are too low, slightly for Cl and most for I.", "Some of these results are doubtful; see the notes after them."], "reacting_bonds": {"mechanism_searched": "The radical binds to the reacting Ge atom, and the bond parts. An attack on the bond's other atom is another step.", "site_and_mechanism": "directly", "bonds_to_form": ["Ge46–Cl73"], "bonds_to_break": ["Ge46–Ge39"]}, "outcome": "One saddle was found on the path. ", "values": [{"quantity": "barrier, for a later part of the step", "definition": "The energy of the saddle less that of the adsorbed complex. The path itself starts 0.26 eV above the latter, and no barrier between those two was calculated.", "eV": {"r²SCAN+rVV10": 0.69, "HSE06-D3(BJ)": 0.81, "rev-vdW-DF2": 0.51, "RPBE": 0.9, "ωB97M-V on a cluster": null}, "agreement": "The slab's 3 methods with dispersion span 0.30 eV, or 43% of r²SCAN+rVV10's value.", "zero_point_term_to_add_eV": {"r²SCAN+rVV10": 0.0}}, {"quantity": "saddle's energy from the gas, for a later part of the step", "definition": "The energy of the saddle less that of the reactants apart. It's negative where the saddle lies below the gas's level.", "eV": {"r²SCAN+rVV10": 0.19, "HSE06-D3(BJ)": 0.4, "rev-vdW-DF2": -0.16, "RPBE": 0.55, "ωB97M-V on a cluster": null}, "agreement": "The slab's 3 methods with dispersion disagree on the sign, and span 0.56 eV, or 295% of r²SCAN+rVV10's value. RPBE, without dispersion, has the same sign as r²SCAN+rVV10.", "zero_point_term_to_add_eV": {"r²SCAN+rVV10": 0.01}}, {"quantity": "reverse barrier, for a part of the step", "definition": "The energy of the saddle less that of the path's end.", "eV": {"r²SCAN+rVV10": 0.11, "HSE06-D3(BJ)": 0.15, "rev-vdW-DF2": 0.1, "RPBE": 0.11, "ωB97M-V on a cluster": null}, "agreement": "The slab's 3 methods with dispersion span 0.05 eV, or 45% of r²SCAN+rVV10's value.", "zero_point_term_to_add_eV": {"r²SCAN+rVV10": 0.0}}, {"quantity": "adsorption energy", "definition": "The energy of the adsorbed complex less that of the reactants apart. It's negative where the gas binds, before it reacts. Only places near the reacting sites were searched.", "eV": {"r²SCAN+rVV10": -0.5, "HSE06-D3(BJ)": -0.41, "rev-vdW-DF2": -0.68, "RPBE": -0.36, "ωB97M-V on a cluster": -0.23}, "agreement": "The slab's 3 methods with dispersion agree on the sign, and span 0.27 eV, or 54% of r²SCAN+rVV10's value. RPBE, without dispersion, has the same sign as r²SCAN+rVV10.", "zero_point_term_to_add_eV": {"r²SCAN+rVV10": 0.01}}, {"quantity": "reaction energy", "definition": "The energy of the path's end less that of the reactants apart. It's negative where the step releases energy. The product is the minimum in which this path ends, and may not be the lowest.", "eV": {"r²SCAN+rVV10": 0.07, "HSE06-D3(BJ)": 0.26, "rev-vdW-DF2": -0.26, "RPBE": 0.44, "ωB97M-V on a cluster": null}, "agreement": "The slab's 3 methods with dispersion disagree on the sign, and span 0.52 eV. RPBE, without dispersion, has the same sign as r²SCAN+rVV10.", "zero_point_term_to_add_eV": {"r²SCAN+rVV10": 0.01}}, {"quantity": "reaction energy to the lowest product found"}], "notes": ["The first search's path had its top at +0.39 eV from the reactants apart in r²SCAN+rVV10, and a saddle at which none of the step's bonds was clearly changing. So the search was repeated from another seed. This record gives the second path. The first's end, which may have reacted further, lies at -0.11 eV.", "rev-vdW-DF2's values are less sure, since the program warned of the saddle (changed spin, unconfirmed state).", "RPBE's values are less sure, since the program warned of the saddle (unconfirmed state).", "ωB97M-V on a cluster gave no energy for the saddle and the path's end. A closed shell or a doublet on the cluster can't stand for the slab's spin."], "states": {"about": "All of these are r²SCAN+rVV10's, unless a key names another method. An atom's number is its place in the cell, and a bonded neighbour is any atom within about 1.3 times the sum of the covalent radii, which at a saddle can be a mere contact. Energies count from the surface before the step, with any arriving gas far away. An imaginary wavenumber is from DFT's curvature along a direction that the optimiser's model gave, so its size is a lower limit. Bader's charges are left out where their basins were doubtful, and on a slab with covalent bonds between like atoms, where their signs can mislead. Löwdin's are on another scale, and are too positive by the electrons that their orbitals miss, as their mean shows. Atoms' moments are Hirshfeld's. A slab's gap and edges are those of the whole thin slab at its k-points, surface states and underside included, so they aren't the material's own. Those points omit Γ, so they can overstate even the slab's gap, and serve only to compare states. The dipole is the whole cell's, and is positive where its positive end is on top.", "in_order": [{"state": "the surface before the step", "is": "a minimum", "lengths_Å": {"Ge46–Ge39": 2.44}, "bonded_neighbours_Å": {"Ge39": "Ge54 2.44, Ge46 2.44, Ge48 2.44, Ge30 2.45", "Ge46": "Br64 2.31, Ge39 2.44, Ge40 2.44, Ge37 2.44"}, "loewdin_charges_e": {"Ge39": -0.01, "Ge46": 0.26, "mean of all atoms": 0.03}, "gap_eV": {"r²SCAN+rVV10": 1.31, "HSE06-D3(BJ)": 1.69}, "band_edges_from_the_vacuum_eV": {"r²SCAN+rVV10": {"highest_filled": -5.82, "lowest_empty": -4.51}, "HSE06-D3(BJ)": {"highest_filled": -6.05, "lowest_empty": -4.36}}, "dipole_e_Å": -0.87}, {"state": "the arriving gas", "is": "an atom of Cl", "bonded_neighbours_Å": {"Cl73": "none"}, "loewdin_charges_e": {"Cl73": 0.01, "mean of all atoms": 0.01}, "moments_muB": {"molecule": 1.0, "Cl73": 1.0}}, {"state": "the adsorbed complex", "is": "a minimum off the path, the lowest that was found with the gas whole, which may lie at another site", "energy_eV": -0.5, "lengths_Å": {"Cl73–Br64": 2.67, "Cl73–Br72": 3.63}, "bonded_neighbours_Å": {"Br64": "Ge46 2.35, Cl73 2.67", "Br72": "Ge54 2.30", "Cl73": "Br64 2.67"}, "loewdin_charges_e": {"Br64": 0.05, "Br72": -0.11, "Cl73": -0.26, "mean of all atoms": 0.03}, "moments_muB": {"cell": 1.0, "Cl73": 0.62, "Br64": 0.21}, "gap_eV": {"r²SCAN+rVV10": 0.27, "HSE06-D3(BJ)": 0.74}, "dipole_e_Å": -1.24, "other_bonds_since_the_reactants": "Br64–Cl73 formed"}, {"state": "the path's start", "is": "a minimum", "energy_eV": -0.24, "lengths_Å": {"Ge46–Cl73": 2.2, "Ge46–Ge39": 2.61}}, {"state": "the saddle", "is": "a saddle", "energy_eV": 0.19, "lengths_Å": {"Ge46–Cl73": 2.23, "Ge46–Ge39": 3.71}, "angles_deg": {"Ge39–Ge46–Cl73": 40}, "imaginary_wavenumber_per_cm": 96, "bonded_neighbours_Å": {"Ge39": "Ge48 2.44, Ge54 2.44, Ge30 2.49, Cl73 2.46", "Ge46": "Cl73 2.23, Br64 2.40, Ge37 2.58, Ge40 2.58", "Cl73": "Ge46 2.23, Ge39 2.46"}, "loewdin_charges_e": {"Ge39": 0.11, "Ge46": 0.41, "Cl73": -0.05, "mean of all atoms": 0.03}, "moments_muB": {"cell": 1.0, "Ge39": 0.14, "Br64": 0.13, "Ge46": 0.12}, "gap_eV": {"r²SCAN+rVV10": 0.3, "HSE06-D3(BJ)": 0.52}, "dipole_e_Å": -0.91}, {"state": "the path's end", "is": "a minimum", "energy_eV": 0.07, "lengths_Å": {"Ge46–Cl73": 2.32, "Ge46–Ge39": 4.11}, "bonded_neighbours_Å": {"Ge39": "Cl73 2.31, Ge54 2.43, Ge48 2.43, Ge30 2.49", "Ge46": "Cl73 2.32, Br64 2.41, Ge37 2.61, Ge40 2.62", "Cl73": "Ge39 2.31, Ge46 2.32"}, "loewdin_charges_e": {"Ge39": 0.19, "Ge46": 0.37, "Cl73": -0.05, "mean of all atoms": 0.03}, "moments_muB": {"cell": 1.0, "Br64": 0.17, "Ge46": 0.16, "Ge40": 0.14, "Ge37": 0.14}, "gap_eV": {"r²SCAN+rVV10": 0.41, "HSE06-D3(BJ)": 0.68}, "dipole_e_Å": -0.96, "other_bonds_since_the_reactants": "Ge39–Cl73 formed"}]}, "structures": {"about": "Positions in Å of the reacting groups and the atoms that hold them, with the vacuum along +z. The minima and saddles are r²SCAN+rVV10's. The slab is periodic in its plane, so two bonded atoms may be printed a cell apart.", "the path's start": "Ge30 4.00 4.60 11.64; Ge37 2.01 8.08 14.13; Ge39 4.01 4.77 14.09; Ge40 6.00 8.07 14.12; Ge46 3.98 7.11 15.25; Ge48 5.96 3.50 14.83; Ge54 2.02 3.51 14.82; Br64 3.97 8.85 16.92; Cl73 3.93 5.76 16.97", "the saddle": "Ge30 4.00 4.65 11.62; Ge37 2.08 8.04 14.19; Ge39 4.00 4.52 14.11; Ge40 5.92 8.04 14.19; Ge46 4.00 7.78 15.89; Ge48 6.05 3.40 14.82; Ge54 1.96 3.40 14.82; Br64 4.01 7.99 18.28; Cl73 4.01 5.59 16.32", "the path's end": "Ge30 4.00 4.68 11.62; Ge37 2.13 8.02 14.17; Ge39 4.01 4.28 14.08; Ge40 5.88 8.03 14.17; Ge46 4.00 7.92 15.99; Ge48 6.11 3.31 14.82; Ge54 1.91 3.32 14.83; Br64 4.00 7.60 18.38; Cl73 4.03 5.60 15.97"}, "notes_on_the_results": {"doubts": ["The program warned of the electronic state or energy of the lowest product (changed spin).", "The program warned of the lowest product in RPBE (changed spin).", "Another proposed path, which might be lower, came to nothing in DFT. The etchant had already reacted where the path began.", "In the path's start the total moment doesn't fit the number of electrons, since levels are partly filled over the k-points. That is no true spin state of one reacting site.", "The program warned of the electronic state or energy of the path's end (unconfirmed state)."]}, "run_times": ["r²SCAN+rVV10 relaxation, with the learned potential PET-MAD choosing the steps, 11 runs (72 to 73 atoms): 64 to 6,116 s each on 16 vCPUs (AMD EPYC, AMD EPYC 9755, Intel Xeon 6975P-C).", "r²SCAN+rVV10 single point, with a search for lower electronic states, 19 runs (72 to 73 atoms): 94 to 1,261 s each on 16 vCPUs (AMD EPYC, AMD EPYC 9755, Intel Xeon, Intel Xeon 6975P-C, Intel Xeon Platinum 8259CL).", "search for the step's paths with the learned potential PET-MAD and D3(BJ), 2 runs (73 atoms): 2,266 to 2,515 s each on 16 vCPUs (AMD EPYC).", "starts for a second search with the learned potential PET-MAD and D3(BJ), 2 runs (73 atoms): 120 to 123 s each on 8 vCPUs (AMD EPYC, Intel Xeon).", "searches for saddles and their ends with a learned potential, and not DFT, 2 runs (73 atoms): 33 to 49 s each on one shared H100.", "single points on a second search's paths with the learned potential PET-MAD and D3(BJ) (73 atoms): 28 s on 4 vCPUs (AMD EPYC).", "r²SCAN+rVV10 relaxation of a molecule in the DFT code, with the learned potential PET-MAD choosing the steps (1 atoms): 75 s on 8 vCPUs (AMD EPYC).", "r²SCAN+rVV10 single point of a molecule in the DFT code, with a search for lower electronic states (1 atoms): 127 s on 8 vCPUs (AMD EPYC).", "r²SCAN+rVV10 search for saddles and their ends in the DFT code, with the learned potential PET-MAD choosing the steps, 4 runs (73 atoms): 8,660 to 29,163 s each on 16 vCPUs (AMD EPYC 9755, Intel Xeon, Intel Xeon 6975P-C).", "search for the lowest product with the learned potential PET-MAD and D3(BJ) (73 atoms): 269 s on 16 vCPUs (Intel Xeon).", "first guesses at the step's saddles with the learned potential PET-MAD and D3(BJ) (73 atoms): 128 s on 16 vCPUs (AMD EPYC).", "relaxations with a learned potential, and not DFT (73 atoms): 52 s on one shared H100.", "checks of the proposed structures with the learned potential PET-MAD and D3(BJ) (73 atoms): 18 s on 8 vCPUs (AMD EPYC).", "rev-vdW-DF2 single point, with a search for lower electronic states, 2 runs (72 to 73 atoms): 158 to 213 s each on 16 vCPUs (AMD EPYC, Intel Xeon).", "RPBE single point, with a search for lower electronic states, 2 runs (72 to 73 atoms): 153 to 270 s each on 16 vCPUs (AMD EPYC 9755, Intel Xeon).", "HSE06-D3(BJ) single point, with a search for lower electronic states, 2 runs (72 to 73 atoms): 23 to 35 s each on one H100.", "rev-vdW-DF2 single point of a molecule in the DFT code, with a search for lower electronic states (1 atoms): 102 s on 8 vCPUs (AMD EPYC).", "RPBE single point of a molecule in the DFT code, with a search for lower electronic states (1 atoms): 35 s on 8 vCPUs (AMD EPYC).", "HSE06-D3(BJ) single point of a molecule in the DFT code, with a search for lower electronic states (1 atoms): 33 s on 8 vCPUs (AMD EPYC).", "rev-vdW-DF2 single points on 4 structures in the DFT code, with a search for lower electronic states (73 atoms): 666 s on 16 vCPUs (Intel Xeon).", "RPBE single points on 4 structures in the DFT code, with a search for lower electronic states (73 atoms): 615 s on 16 vCPUs (Intel Xeon).", "HSE06-D3(BJ) single points on 4 structures in the DFT code, with a search for lower electronic states (73 atoms): 125 s on one H100.", "r²SCAN+rVV10 force constants by finite differences in the DFT code, 7 runs (72 to 73 atoms): 970 to 5,189 s each on 16 vCPUs (AMD EPYC, AMD EPYC 9755, Intel Xeon 6975P-C, Intel Xeon Platinum 8259CL).", "r²SCAN+rVV10 force constants by finite differences in the DFT code (1 atoms): 80 s on 8 vCPUs (AMD EPYC).", "rev-vdW-DF2 single points on 3 structures in the DFT code, with a search for lower electronic states (73 atoms): 1,791 s on 16 vCPUs (AMD EPYC 9755).", "RPBE single points on 3 structures in the DFT code, with a search for lower electronic states (73 atoms): 993 s on 16 vCPUs (Intel Xeon 6975P-C).", "HSE06-D3(BJ) single points on 3 structures in the DFT code, with a search for lower electronic states (73 atoms): 75 s on one H100.", "search for open lines to the bond with the learned potential PET-MAD and D3(BJ) (73 atoms): 309 s on 16 vCPUs (Intel Xeon).", "r²SCAN+rVV10 search for a direct attack in the DFT code, with the learned potential PET-MAD choosing the steps, 7 runs (73 atoms): 2,744 to 5,315 s each on 16 vCPUs (AMD EPYC 9755, Intel Xeon 6975P-C).", "search for an intact product with the learned potential PET-MAD and D3(BJ) (73 atoms): 495 s on 16 vCPUs (AMD EPYC 9755).", "single points of a molecule or a capped cluster in HSE06-D3(BJ), ωB97M-V, r²SCAN+rVV10, in a triple-zeta basis, in the DFT code, 3 runs (1 to 24 atoms): 4 to 170 s each on 8 vCPUs (AMD EPYC, AMD EPYC 9755)."]}